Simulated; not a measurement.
{"material": "C2/m NbSb₂(10-1) on Pm-3m ScPt₃(111)", "family": "joints between two conductors", "design": {"substrate": "ScPt3", "film": "NbSb2", "fit": 1}, "method": "One abrupt interface between two stoichiometric slabs in vacuum, at 0 K, with the film strained to the substrate. Indices are on the axes of each space group's standard setting. Each crystal was relaxed beforehand in r²SCAN+rVV10 in VASP. The learned potential PET-MAD ranked its faces and endings, and with D3 chose the arrangement, and but for magnetic metals and some other magnets set the film's thinning and inner displacements and each slab's far face, which DFT holds as they are. r²SCAN+rVV10 in our DFT code (PAW, 480 eV, dipole correction) relaxed up to 6 Å on each side of the interface, and the same atoms of each slab alone, for up to three pairs of endings. The values are those of the pair with the highest work of separation less the cost of its two cuts, which is the potential's less what the bare slabs gain in DFT.", "check_against_measurements": {"summary": "The works were compared with published values for 30 pairs. The 6 pairs of solid elements, whose values rest on estimated surface energies, were 0.27 J/m² off (root mean square), but the 24 of a metal on a carbide, nitride or boride, mostly measured as liquid drops and then raised by 28% (the median by which the solid metals' calculated surface energies exceed their liquids' measured surface tensions), were 1.3 J/m² too high on average, and their differences hardly beat predicting none (1.15 against 1.26 J/m²). The work functions of 41 faces, nearly all of elements, were 0.31 eV off, and 0.11 eV too low on average. Works between other compounds, and the distance, are unchecked. About a fifth of the library was added after this comparison: most of its magnets, ordered alloys and semimetals, every crystal of over 24 atoms, and those with Pr, Nd or a noble gas.", "properties": {"work of separation": {"bar": "missed, with an error in a change of 1.18 J/m², against a bar of 0.45 and 1.44 for predicting no change", "least_change_taken_as_resolved": "1.45 J/m²"}, "contact potential": {"bar": "missed, with an error in a change of 0.41 eV, against a bar of 0.30 and 0.82 for predicting no change", "least_change_taken_as_resolved": "0.45 eV"}}}, "warnings": ["Nothing tests how far the two crystals would react in time, or whether this interface could be grown. Other faces, endings or oxygen contents can give very different values."], "caution": "Some of these results are doubtful; see the notes after them.", "substrate": {"formula": "ScPt3", "space_group": "Pm-3m", "lattice_lengths_A": [3.973, 3.973, 3.973], "face": "(111)", "cells_in_the_ending": 1, "outer_planes_before_relaxing": "ScPt₃, ScPt₃ at 2.3 Å", "on_the_relaxed_bare_face": "each element's outermost atom lies at a depth of 0.0 Å for Sc and 0.1 Å for Pt", "bare_work_function_eV": 4.94}, "film": {"formula": "NbSb2", "space_group": "C2/m", "lattice_lengths_A": [10.262, 3.658, 8.371], "face": "(10-1)", "cells_in_the_ending": 1, "outer_planes_before_relaxing": "Sb, Sb at 0.7 Å, Nb at 1.3 Å, Nb at 1.9 Å", "on_the_relaxed_bare_face": "each element's outermost atom lies at a depth of 0.0 Å for Sb and 1.3 Å for Nb", "note": "The lattice lengths are the unstrained crystal's, and the bare levels the strained film's.", "bare_work_function_eV": 4.84}, "fit": "3 cells of NbSb₂(10-1) on 4 of ScPt₃(111), with [101] along [1-21], in 109.4 Å² and 150 atoms; the film is strained by +3.0% and +2.4% in the plane and −1.4% along its normal", "values": {"work_of_separation_J_per_m2": 2.28, "shortest_distance_across_A": 2.56, "contact_potential_eV": -0.1}, "standard_errors": {}, "definitions": {"work_of_separation_J_per_m2": "The energy to part the interface into two relaxed slabs, with the film still strained.", "shortest_distance_across_A": "The shortest distance between an atom of the substrate and one of the film.", "contact_potential_eV": "The film's work function less the substrate's, on the bare faces that join."}, "search": ["the learned potential PET-MAD, with D3's dispersion, relaxed 32 placings, and has a work of separation of 2.43 J/m² for this one", "ScPt₃ ends, before relaxing and in one cell of its face, in ScPt₃, ScPt₃ at 2.3 Å", "NbSb₂ ends, before relaxing and in one cell of its face, in Sb, Sb at 0.7 Å, Nb at 1.3 Å, Nb at 1.9 Å"], "other_endings": [], "bonding": "shortest distance across 2.56 Å (Sb–Pt, the film's atom first); contacts within 1.17 times their covalent radii and 0.7 Å of both atoms' shortest: Sb–Pt 10.1 per nm² at 2.56–2.91 Å, Sb–Sc 2.7 per nm² at 2.79–3.14 Å, Nb–Pt 1.8 per nm² at 3.27 Å, Nb–Sc 0.9 per nm² at 3.39 Å", "structure": {"cell_A": [[0.0, 9.733, 0.0], [-11.239, 0.0, 0.0], [0.0, 0.0, 38.4]], "symbols": "Sc Pt Pt Pt Sc Pt Pt Pt Sc Pt Pt Pt Sc Pt Pt Pt Sc Pt Pt Pt Sc Pt Pt Pt Sc Pt Pt Pt Sc Pt Pt Pt Sc Pt Pt Pt Sc Pt Pt Pt Sc Pt Pt Pt Sc Pt Pt Pt Sc Pt Pt Pt Sc Pt Pt Pt Sc Pt Pt Pt Sc Pt Pt Pt Sc Pt Pt Pt Sc Pt Pt Pt Sc Pt Pt Pt Sc Pt Pt Pt Sc Pt Pt Pt Sc Pt Pt Pt Sc Pt Pt Pt Sc Pt Pt Pt Sb Sb Nb Nb Sb Sb Sb Sb Nb Nb Sb Sb Sb Sb Nb Nb Sb Sb Sb Sb Nb Nb Sb Sb Sb Sb Nb Nb Sb Sb Sb Sb Nb Nb Sb Sb Sb Sb Nb Nb Sb Sb Sb Sb Nb Nb Sb Sb Sb Sb Nb Nb Sb Sb", "substrate_atoms": 96, "positions_from_the_learned_potential_A": [[-2.81, 1.63, 7.19], [-7.0, 4.04, 7.22], [-5.62, 1.66, 7.22], [-4.24, 4.04, 7.22], [-5.62, 3.25, 9.46], [-1.41, 0.82, 9.5], [-2.81, 3.24, 9.5], [-4.21, 0.82, 9.5], [-5.62, 0.0, 11.77], [-4.21, 2.43, 11.77], [-2.81, 0.0, 11.77], [-7.02, 2.43, 11.77], [-2.81, 1.62, 14.07], [-7.02, 4.06, 14.07], [-5.62, 1.62, 14.07], [-4.21, 4.06, 14.07], [-5.62, 3.26, 16.34], [-1.42, 0.84, 16.32], [-2.8, 3.26, 16.38], [-4.22, 0.81, 16.33], [-5.62, 9.68, 18.53], [-4.24, 2.39, 18.63], [-2.78, 0.05, 18.62], [-6.99, 2.39, 18.63], [-5.62, 6.49, 7.19], [-9.81, 8.91, 7.22], [-8.43, 6.52, 7.22], [-7.05, 8.91, 7.22], [-8.43, 8.11, 9.46], [-4.22, 5.68, 9.5], [-5.62, 8.11, 9.5], [-7.02, 5.68, 9.5], [-8.43, 4.87, 11.77], [-7.02, 7.3, 11.77], [-5.62, 4.87, 11.77], [-9.83, 7.3, 11.77], [-5.62, 6.49, 14.07], [-9.83, 8.92, 14.07], [-8.43, 6.49, 14.07], [-7.02, 8.92, 14.07], [-8.44, 8.1, 16.37], [-4.2, 5.66, 16.33], [-5.62, 8.1, 16.3], [-7.04, 5.66, 16.33], [-8.41, 4.87, 18.67], [-7.01, 7.21, 18.56], [-5.62, 4.81, 18.6], [-9.83, 7.24, 18.7], [-8.43, 1.63, 7.19], [-1.38, 4.04, 7.22], [-0.0, 1.66, 7.22], [-9.86, 4.04, 7.22], [-0.0, 3.25, 9.46], [-7.03, 0.82, 9.5], [-8.43, 3.24, 9.5], [-9.83, 0.82, 9.5], [-11.24, 0.0, 11.77], [-9.83, 2.43, 11.77], [-8.43, 0.0, 11.77], [-1.4, 2.43, 11.77], [-8.43, 1.62, 14.07], [-1.4, 4.06, 14.07], [-0.0, 1.62, 14.07], [-9.83, 4.06, 14.07], [-0.0, 3.25, 16.45], [-7.02, 0.81, 16.33], [-8.44, 3.26, 16.38], [-9.82, 0.84, 16.32], [-0.0, 0.14, 18.46], [-9.74, 2.41, 18.8], [-8.46, 0.04, 18.62], [-1.5, 2.41, 18.8], [-0.0, 6.49, 7.19], [-4.19, 8.91, 7.22], [-2.81, 6.52, 7.22], [-1.43, 8.91, 7.22], [-2.81, 8.11, 9.46], [-9.84, 5.68, 9.5], [-0.0, 8.11, 9.5], [-1.4, 5.68, 9.5], [-2.81, 4.87, 11.77], [-1.4, 7.3, 11.77], [-11.24, 4.87, 11.77], [-4.21, 7.3, 11.77], [-11.24, 6.49, 14.07], [-4.21, 8.92, 14.07], [-2.81, 6.49, 14.07], [-1.4, 8.92, 14.07], [-2.8, 8.1, 16.37], [-9.84, 5.67, 16.39], [-11.24, 8.11, 16.36], [-1.4, 5.67, 16.39], [-2.83, 4.87, 18.67], [-1.41, 7.24, 18.7], [-0.0, 4.81, 18.73], [-4.23, 7.21, 18.56], [-7.5, 6.24, 31.21], [-7.49, 2.44, 30.68], [-5.63, 4.38, 29.85], [-9.37, 7.48, 29.33], [-7.49, 0.0, 29.04], [-7.5, 5.7, 28.05], [-5.63, 2.85, 27.44], [-5.63, 8.63, 26.73], [-7.5, 1.02, 26.19], [-7.5, 4.15, 25.51], [-5.63, 6.3, 25.06], [-5.63, 2.29, 24.27], [-7.52, 9.35, 23.67], [-7.48, 5.25, 22.78], [-5.63, 7.44, 22.48], [-9.46, 0.79, 21.61], [-7.52, 2.85, 21.12], [-7.51, 8.54, 20.71], [-0.0, 6.24, 31.21], [-0.0, 2.44, 30.68], [-9.37, 4.38, 29.85], [-1.88, 7.48, 29.33], [-0.0, 0.0, 29.04], [-0.01, 5.7, 28.05], [-9.37, 2.85, 27.44], [-9.37, 8.63, 26.73], [-0.01, 1.02, 26.19], [-0.01, 4.15, 25.52], [-9.37, 6.29, 25.08], [-9.38, 2.28, 24.23], [-0.01, 9.34, 23.65], [-0.01, 5.27, 22.8], [-9.33, 7.43, 22.51], [-1.79, 0.79, 21.61], [-0.0, 3.01, 20.89], [-0.01, 8.28, 20.74], [-3.75, 6.24, 31.21], [-3.75, 2.44, 30.68], [-1.88, 4.38, 29.85], [-5.62, 7.48, 29.33], [-3.75, 0.0, 29.04], [-3.75, 5.7, 28.05], [-1.88, 2.85, 27.44], [-1.88, 8.63, 26.73], [-3.75, 1.02, 26.19], [-3.76, 4.15, 25.51], [-1.88, 6.29, 25.08], [-1.87, 2.28, 24.23], [-3.74, 9.35, 23.67], [-3.77, 5.24, 22.77], [-1.92, 7.43, 22.52], [-5.63, 0.84, 21.73], [-3.73, 2.84, 21.12], [-3.74, 8.54, 20.71]], "relaxed_positions_A": [[-2.81, 1.63, 7.19], [-7.0, 4.04, 7.22], [-5.62, 1.66, 7.22], [-4.24, 4.04, 7.22], [-5.62, 3.25, 9.46], [-1.41, 0.82, 9.5], [-2.81, 3.24, 9.5], [-4.21, 0.82, 9.5], [-5.62, 0.0, 11.77], [-4.21, 2.43, 11.77], [-2.81, 0.0, 11.77], [-7.02, 2.43, 11.77], [-2.81, 1.62, 14.07], [-7.02, 4.06, 14.07], [-5.62, 1.62, 14.07], [-4.21, 4.06, 14.07], [-5.62, 3.26, 16.36], [-1.43, 0.84, 16.33], [-2.8, 3.26, 16.38], [-4.22, 0.83, 16.34], [-5.62, 9.71, 18.5], [-4.23, 2.41, 18.65], [-2.78, 0.05, 18.64], [-7.0, 2.4, 18.66], [-5.62, 6.49, 7.19], [-9.81, 8.91, 7.22], [-8.43, 6.52, 7.22], [-7.05, 8.91, 7.22], [-8.43, 8.11, 9.46], [-4.22, 5.68, 9.5], [-5.62, 8.11, 9.5], [-7.02, 5.68, 9.5], [-8.43, 4.87, 11.77], [-7.02, 7.3, 11.77], [-5.62, 4.87, 11.77], [-9.83, 7.3, 11.77], [-5.62, 6.49, 14.07], [-9.83, 8.92, 14.07], [-8.43, 6.49, 14.07], [-7.02, 8.92, 14.07], [-8.44, 8.11, 16.38], [-4.2, 5.67, 16.32], [-5.62, 8.1, 16.3], [-7.04, 5.67, 16.32], [-8.42, 4.88, 18.65], [-7.0, 7.23, 18.56], [-5.62, 4.82, 18.59], [-9.83, 7.26, 18.71], [-8.43, 1.63, 7.19], [-1.38, 4.04, 7.22], [-0.0, 1.66, 7.22], [-9.86, 4.04, 7.22], [-0.0, 3.25, 9.46], [-7.03, 0.82, 9.5], [-8.43, 3.24, 9.5], [-9.83, 0.82, 9.5], [-11.24, 0.0, 11.77], [-9.83, 2.43, 11.77], [-8.43, 0.0, 11.77], [-1.4, 2.43, 11.77], [-8.43, 1.62, 14.07], [-1.4, 4.06, 14.07], [0.0, 1.62, 14.07], [-9.83, 4.06, 14.07], [0.0, 3.26, 16.44], [-7.02, 0.83, 16.34], [-8.44, 3.26, 16.38], [-9.81, 0.84, 16.33], [0.0, 0.15, 18.47], [-9.75, 2.44, 18.78], [-8.46, 0.05, 18.64], [-1.48, 2.44, 18.77], [-0.0, 6.49, 7.19], [-4.19, 8.91, 7.22], [-2.81, 6.52, 7.22], [-1.43, 8.91, 7.22], [-2.81, 8.11, 9.46], [-9.84, 5.68, 9.5], [-0.0, 8.11, 9.5], [-1.4, 5.68, 9.5], [-2.81, 4.87, 11.77], [-1.4, 7.3, 11.77], [-11.24, 4.87, 11.77], [-4.21, 7.3, 11.77], [-11.24, 6.49, 14.07], [-4.21, 8.92, 14.07], [-2.81, 6.49, 14.07], [-1.4, 8.92, 14.07], [-2.8, 8.11, 16.38], [-9.83, 5.68, 16.39], [-11.24, 8.12, 16.36], [-1.4, 5.68, 16.39], [-2.82, 4.88, 18.65], [-1.41, 7.26, 18.71], [-0.0, 4.83, 18.72], [-4.24, 7.23, 18.56], [-7.5, 6.22, 31.27], [-7.49, 2.42, 30.75], [-5.63, 4.36, 29.91], [-9.37, 7.46, 29.39], [-7.49, -0.02, 29.11], [-7.5, 5.68, 28.11], [-5.63, 2.83, 27.5], [-5.63, 8.61, 26.79], [-7.5, 1.0, 26.25], [-7.5, 4.14, 25.56], [-5.63, 6.29, 25.08], [-5.63, 2.24, 24.33], [-7.51, 9.29, 23.72], [-7.47, 5.16, 22.79], [-5.63, 7.39, 22.49], [-9.44, 0.71, 21.69], [-7.54, 2.77, 21.15], [-7.5, 8.52, 20.72], [-0.0, 6.22, 31.27], [-0.0, 2.42, 30.75], [-9.37, 4.36, 29.91], [-1.88, 7.46, 29.39], [-0.0, -0.02, 29.11], [-0.01, 5.68, 28.11], [-9.37, 2.83, 27.5], [-9.37, 8.61, 26.79], [-0.01, 1.0, 26.25], [-0.01, 4.13, 25.57], [-9.37, 6.27, 25.09], [-9.38, 2.23, 24.3], [-0.01, 9.28, 23.7], [-0.01, 5.17, 22.8], [-9.33, 7.35, 22.49], [-1.81, 0.71, 21.69], [-0.0, 2.9, 20.9], [-0.01, 8.28, 20.75], [-3.75, 6.22, 31.27], [-3.75, 2.42, 30.75], [-1.88, 4.36, 29.91], [-5.62, 7.46, 29.39], [-3.75, -0.02, 29.11], [-3.75, 5.68, 28.11], [-1.88, 2.83, 27.5], [-1.88, 8.61, 26.79], [-3.75, 1.0, 26.25], [-3.75, 4.14, 25.56], [-1.88, 6.27, 25.09], [-1.87, 2.23, 24.3], [-3.74, 9.29, 23.72], [-3.78, 5.16, 22.79], [-1.92, 7.35, 22.49], [-5.63, 0.77, 21.8], [-3.71, 2.77, 21.15], [-3.75, 8.53, 20.72]], "largest_force_eV_per_A": 0.071}, "notes_on_the_results": {"warnings": ["NbSb₂ has few states at its Fermi level, which its faces, strain or doping can therefore move, and it's calculated without spin–orbit coupling."]}, "run_times": ["structure search with the learned potential PET-MAD and D3 (150 atoms): 278 s on 16 vCPUs (AMD EPYC).", "r²SCAN+rVV10 relaxation of a slab in our DFT code, 3 runs (54 to 150 atoms): 182 to 517 s each on 16 vCPUs (Intel Xeon).", "r²SCAN+rVV10 single point of a slab in our DFT code, 2 runs (96 to 150 atoms): 139 to 726 s each on 60 vCPUs (AMD EPYC, Intel Xeon).", "r²SCAN+rVV10 single point of a slab in our DFT code (54 atoms): 157 s on 16 vCPUs (Intel Xeon)."]}